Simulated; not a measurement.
{"formula": "GdAuSn", "space_group": "P6_3mc", "property": "surface energy and work function", "of": {"face": "(0 0 0 1)", "terminations": ["half a plane of Gd, with Au at 1.32 Å beneath it as cut", "half a plane of Gd, with Sn at 1.69 Å beneath it as cut"]}, "method": {"name": "r²SCAN on a slab", "program": "dft", "known_error": "In our r²SCAN tests on four faces of Fe and Ni, work functions were 0.25 to 1.0 eV too low, and Fe's mean surface energy matched measurement; other magnets' are untested."}, "notes": ["The slab was started in the crystal's magnetic order, and no other was tried at the face.", "The surface stress is rough: in our test on one face of a metal, it went from 0.8 to 1.9 N/m with the mesh and the thickness.", "The moments are sizes, for each element's outermost atoms, however deep those lie. Each is within a sphere whose radius is about 0.4 of its atom's shortest bond, so a change in that bond at the face changes the value by that alone.", "The cut leaves half of one plane on each side, and a face that ends in a whole plane can have very different values.", "The cut breaks 15.7 Gd–Au (3.02 to 3.65 Å), 15.7 Gd–Sn (3.19 to 3.42 Å), 5.2 Au–Sn (3.00 Å) and 5.2 Gd–Gd (3.75 Å) bonds per nm², for the two new faces together.", "The slab's two sides differ, so its energy and stress are their means, and any pair of numbers is in the order of the terminations.", "The slab is bare and stoichiometric. A learned potential (PET-OMat, with Tb for Gd) chose its cut and starting positions, from which r²SCAN relaxed it, with its middle held. A reconstruction may have been missed, and no other thickness was tried.", "The values leave out spin–orbit coupling.", "The remaining notes are on the crystal's structure and ground state.", "A real form can lie above another if it is made at high pressure or temperature. DFT can also misrank two forms, as r²SCAN puts rutile above anatase, and hcp Co above bcc.", "r²SCAN can choose the wrong magnetic order in a metal."], "caution": "The crystal's structure or ground state is in some doubt; see the notes after the results.", "values": {"mean_surface_energy_J_per_m2": 1.23, "work_function_eV": [2.49, 2.78], "mean_tensile_surface_stress_averaged_over_directions_N_per_m": -0.1, "outer_atoms_move_out_from_slab_middle_A": [{"Gd": -0.43}, {"Gd": -0.41}], "moment_within_spheres_of_topmost_atoms_μB": [{"Gd": 7.39}, {"Gd": 7.2}], "their_moment_within_spheres_in_the_crystal_μB": [{"Gd": 7.11}, {"Gd": 7.11}]}, "structure": {"cell": {"a": 4.7, "c": 7.505}, "sites": [["Gd", "2a", 0, 0, 0], ["Au", "2b", "1/3", "2/3", 0.1755], ["Sn", "2b", "1/3", "2/3", 0.7754]], "relaxed_in": "r²SCAN", "starting_structure": "a calculated one from the Materials Project", "slab": {"atoms": 24, "thickness_A": 15.0, "surface_cell": {"a": 4.7, "b": 8.15, "gamma": 90.0}}}, "ground_state": {"method": "r²SCAN", "program": "dft", "energy_above_hull_meV_per_atom": 33, "magnetic_order": "antiferromagnetic"}, "notes_on_the_results": {"notes": ["Another cut of this face gives 1.26 J/m², as the mean of its two sides.", "The remaining notes are on the crystal's structure and ground state.", "The crystal lies 33 meV per atom above another structure of this formula, one from the Materials Project in space group F-43m.", "A non-collinear magnetic order, of which none was calculated, is likely to be lower."]}, "run_times": {"this_property": ["The learned potential PET-OMat, first guess at the structure, which DFT may not use (12 atoms): 9 s on 4 vCPUs (Intel Xeon).", "The learned potential PET-OMat, screening and relaxations of candidate slabs, 3 runs (at most 96 atoms): from 42 s (1 face) to 2.7 min (12 faces) on 16 vCPUs (Intel Xeon), summing to 4.2 min.", "r²SCAN relaxation in a fixed cell, 6 runs (spin-polarised, cell with vacuum): from 2.4 min (24 atoms, 40 k-points, 6 steps) to 9.6 min (48 atoms, 16 k-points, 6 steps) on 16 vCPUs (Intel Xeon), summing to 31 min.", "r²SCAN single point, 10 runs (spin-polarised): from 60 s (12 atoms, 756 k-points) to 8.2 min (48 atoms, 30 k-points, cell with vacuum) on 16 vCPUs, summing to 31 min.", "Together these used 18 vCPU-hours.", "These runs were for 6 cuts of its faces together."]}}